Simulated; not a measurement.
{"formula": "ClF3", "space_group": "Pnma", "property": "effective masses", "method": {"name": "r²SCAN+rVV10 without spin–orbit coupling or phonons, as the bare bands' conductivity masses, averaged over each edge's carriers at 300 K", "program": "The DFT code and BoltzTraP2 26.3.1"}, "notes": ["A carrier's mass is the harmonic mean over directions.", "The distance to the next band is the least at one k-point, among the states within 0.1 eV of the edge.", "Coordinates of k are in the reciprocal axes of the conventional cell.", "The remaining notes are on the crystal's structure and ground state.", "In a crystal of molecules, the gap in r²SCAN+rVV10 was typically 35 to 45% narrower than by G₀W₀ in our tests."], "values": {"electron_mass_mₑ": 5.6, "electron_masses_by_direction_mₑ": {"along a": 3.1, "along c": 7.2, "along b": 14}, "electron_density_of_states_mass_mₑ": 12, "effective_density_of_conduction_states_at_300_K_per_cm3": 1e+21, "conduction_bottom_at": "near k = (0, 0.31, 0.38)", "distance_to_the_next_conduction_band_eV": 0.0, "hole_mass_mₑ": 6.0, "hole_masses_by_direction_mₑ": {"along a": 3.5, "along c": 8.2, "along b": 10}, "hole_density_of_states_mass_mₑ": 12, "effective_density_of_valence_states_at_300_K_per_cm3": 1.1e+21, "valence_top_at": "near k = (0, 0, 0.26)", "distance_to_the_next_valence_band_eV": 0.0}, "structure": {"cell": {"a": 8.472, "b": 6.02, "c": 4.336}, "sites": [["Cl", "4c", 0.16, 0.25, 0.1109], ["F", "4c", 0.0432, 0.25, 0.4044], ["F", "8d", 0.1525, 0.5376, 0.1283]], "relaxed_in": "r²SCAN+rVV10", "starting_structure": "a calculated one from the Materials Project"}, "ground_state": {"method": "r²SCAN+rVV10", "program": "dft", "energy_above_hull_meV_per_atom": 0, "magnetic_order": "none"}, "notes_on_the_results": {"on_the_method": {"known_error": "We have no test on crystals of molecules or on bands as narrow as its electrons' and holes', whose masses depend strongly on the functional, and whose real carriers often hop as small polarons."}}, "run_times": {"this_property": ["r²SCAN+rVV10 single point with band energies, 5 runs (16 atoms, 54 k-points): from 6 s (bands at 54 k-points) to 16 s (bands at 320 k-points) on 16 vCPUs (AMD EPYC), summing to 54 s.", "r²SCAN+rVV10 single point with band energies (16 atoms, 54 k-points, bands at 2 k-points): 9 s on 4 vCPUs (AMD EPYC).", "BoltzTraP2, band interpolation and Boltzmann transport (16 atoms, 8 bands, 533 irreducible k-points): 6 s on 4 vCPUs (AMD EPYC).", "Together these used 15 vCPU-minutes."]}}